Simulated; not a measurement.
{"formula": "BeAl2O4", "space_group": "Pnma", "property": "the elastic constants, and the bulk, shear and Young's moduli", "method": {"name": "small strains, starting from the crystal as relaxed in revPBE+D3", "program": "our DFT code", "run_in": "revPBE+D3", "as_run": ["Our DFT code strained the relaxed crystal, in revPBE+D3."], "in_general": "The cell is strained slightly along each independent direction, its atoms are relaxed, and the elastic constants are read from the stresses, in the ground state's own method and magnetic order. The moduli are Hill's means for a dense polycrystal at 0 K. They say how a perfect crystal gives at first, and nothing of when it yields or breaks. Our DFT code, VASP or ABINIT gives the forces and stresses, and our own scripts fit the constants to them. Outside our DFT code they also relax the atoms, and they correct VASP's stress for its cutoff."}, "notes": ["Our DFT code strained the relaxed crystal, in revPBE+D3."], "values": {"bulk_modulus_in_GPa": 222, "shear_modulus_in_GPa": 155, "Young's_modulus_in_GPa": 378}, "structure": {"cell": {"a": 9.417, "b": 5.483, "c": 4.433}, "sites": [["Be", "4c", 0.0926, 0.25, 0.432], ["Al", "4a", 0, 0, 0], ["Al", "4c", 0.2724, 0.25, 0.9945], ["O", "4c", 0.0903, 0.25, 0.7851], ["O", "4c", 0.433, 0.25, 0.2405], ["O", "8d", 0.1637, 0.0154, 0.2563]], "relaxed_in": "revPBE+D3", "starting_structure": "a measured one from the Crystallography Open Database"}, "notes_on_the_results": {"notes": ["Elastic constants in GPa (atoms relaxed under strains of about 1%, x along a and y in the plane of a and b): C₁₁ = 418, C₁₂ = 117, C₁₃ = 103, C₂₂ = 443, C₂₃ = 97.2, C₃₃ = 503, C₄₄ = 142, C₅₅ = 148, C₆₆ = 143.", "A polycrystal, by Hill's mean: bulk modulus 222 GPa, shear modulus 155 GPa, Young's modulus 378 GPa, Poisson's ratio 0.22."]}, "run_times": {"this_calculation": ["Our DFT code, revPBE+D3 relaxation in a fixed cell for the elastic constants, 6 runs (28 atoms, 80 k-points): from 16 s (5 steps) to 75 s (6 steps) on 16 vCPUs (Intel Xeon), summing to 3.7 min."]}}